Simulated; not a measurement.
{"formula": "Cu2Au3Zn4", "space_group": "Immm", "property": "Mössbauer parameters", "of": {"nucleus": "197Au"}, "method": {"name": "r²SCAN", "program": "dft", "known_error": "Those of linear gold(I) were 11 to 38% too small, and those of square-planar gold(III) up to 1.9 mm/s off, most of all where the measured one is near zero."}, "notes": ["Spin–orbit coupling is left out, which can move the gradients at and beside Au. In our tests it moved some heavy elements' by next to nothing, and Bi's in Bi₂Se₃ by over half.", "Where the asymmetry is near 1, the signs and Vzz's axis say little."], "caution": "Some of these results are doubtful; see the notes after them.", "values": {"sites": {"Au1": {"isomer_shift_mm_per_s": null, "quadrupole_splitting_mm_per_s": 1.37, "Vzz_1e21_V_per_m2": 12.2, "asymmetry": 0.58, "Vzz_axis": "along c"}, "Au2": {"isomer_shift_mm_per_s": null, "quadrupole_splitting_mm_per_s": 0.29, "Vzz_1e21_V_per_m2": 2.35, "asymmetry": 0.99}}}, "structure": {"cell": {"a": 2.861, "b": 7.211, "c": 13.018}, "sites": [["Cu", "4g", 0, 0.3279, 0], ["Au", "2b", 0, 0.5, 0.5], ["Au", "4i", 0, 0, 0.3485], ["Zn", "8l", 0, 0.1775, 0.1679]], "relaxed_in": "r²SCAN", "starting_structure": "a calculated one from the Alexandria database"}, "ground_state": {"method": "r²SCAN", "program": "dft", "energy_above_hull_meV_per_atom": 95, "magnetic_order": "none"}, "notes_on_the_results": {"notes": ["The parameters are for atoms at rest. Velocities are for the γ ray of 77.3 keV. The splitting has the sign of eQVzz, for the ground level's tabulated quadrupole moment Q of +547 mb (Stone, IAEA, INDC(NDS)-0833, 2021). A site's number counts its element's sites in the structure's order.", "At Au1 the isomer shift comes out as +1.04 mm/s.", "At Au2 the isomer shift comes out as +2.09 mm/s.", "At Au2, a coarser mesh of k-points changes the quadrupole splitting by 0.04 mm/s.", "At Au2 the asymmetry is so near 1 that the quadrupole splitting and Vzz have no sign.", "By Löwdin's projections in the DFT code, Au1's d orbitals hold 9.78 electrons, and dxy + dx²−y² − (dxz + dyz)/2 − dz² is −0.01, with z along the axis of Vzz; Au2's d orbitals hold 9.76 electrons, and dxy + dx²−y² − (dxz + dyz)/2 − dz² is +0.01, with z along the axis of Vzz. These counts move charge from anions to cations, so they compare only between sites with like neighbours, and to about 0.03 electron. A positive imbalance makes Vzz more positive, but uneven p orbitals, which aren't counted, often outweigh it.", "The isomer shift is against a source in Pt, from the density at the nucleus by a straight line that is fitted to the measured shifts of 12 sites. It misses those by nearly a fifth of their range, so the shift isn't given as a value."]}, "run_times": {"this_property": ["r²SCAN single point with electric field gradients (9 atoms, 3,136 k-points): 95 s on 4 vCPUs (Intel Xeon).", "r²SCAN single point with electric field gradients on a coarser k-mesh as a check (9 atoms, 1,536 k-points): 37 s on 4 vCPUs (Intel Xeon).", "r²SCAN single point (9 atoms, 640 k-points): 47 s on 4 vCPUs (Intel Xeon).", "Together these used 12 vCPU-minutes."]}}